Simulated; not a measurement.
{"formula": "BaTi2O5", "space_group": "C2", "property": "surface energy and band edges", "of": {"face": "(1 1 0)", "terminations": ["Ba, with O at 0.13 Å beneath it as cut", "BaO, with O at 0.23 Å beneath it as cut"]}, "method": {"name": "r²SCAN on a slab", "program": "dft"}, "notes": ["The cut breaks 18.7 Ba–O (2.68 to 3.29 Å) and 7.5 Ti–O (1.99 to 2.14 Å) bonds per nm², for the two new faces together.", "The slab's two sides differ, so its energy and stress are their means, and any pair of numbers is in the order of the terminations.", "The slab is bare and stoichiometric. A learned potential (PET-OMat) chose its cut.", "The remaining notes are on the crystal's structure and ground state.", "The gap in r²SCAN is typically 20 to 30% too narrow, by our tests."], "caution": "Some of these results are doubtful; see the notes after them.", "structure": {"cell": {"a": 16.902, "b": 3.926, "c": 9.475, "beta": 102.98}, "sites": [["Ba", "2a", 0, 0, 0], ["Ba", "4c", 0.1317, 0.9979, 0.4836], ["Ti", "4c", 0.0387, 0.4714, 0.7095], ["Ti", "4c", 0.1665, 0.5054, 0.1955], ["Ti", "4c", 0.2064, 0.5098, 0.8729], ["O", "2b", 0, 0.51, 0.5], ["O", "4c", 0.035, 0.0162, 0.7093], ["O", "4c", 0.0577, 0.5111, 0.2111], ["O", "4c", 0.1084, 0.5051, 0.9263], ["O", "4c", 0.1525, 0.5059, 0.6858], ["O", "4c", 0.1753, 0.0065, 0.1627], ["O", "4c", 0.2109, 0.5032, 0.3776], ["O", "4c", 0.2352, 0.0073, 0.8991]], "relaxed_in": "r²SCAN", "starting_structure": "a measured one from the Crystallography Open Database", "slab": {"atoms": 120, "thickness_A": 19.1, "surface_cell": {"a": 8.68, "b": 9.47, "gamma": 102.6}}}, "values": {"mean_surface_energy_J_per_m2": null, "ionisation_energy_eV": null, "electron_affinity_eV": null}, "ground_state": {"method": "r²SCAN", "program": "dft", "energy_above_hull_meV_per_atom": 5, "magnetic_order": "none"}, "notes_on_the_results": {"notes": ["As cut, the slab has an electric field inside, from a polar cut or from charge that passes between its sides, and it wasn't relaxed. Another termination of this face needn't have one. Such a field tilts a slab's levels, and makes its energy depend on its thickness. So its figures are unreliable, and none is given as a value."], "on_the_method": {"known_error": "None applies, since it gives no value."}}, "run_times": {"this_property": ["The learned potential PET-OMat, first guess at the structure, which DFT may not use (24 atoms): 13 s on 4 vCPUs (AMD EPYC).", "The learned potential PET-OMat, screening and relaxations of candidate slabs, 5 runs: from 9 s (at most 128 atoms) to 9.7 min (at most 128 atoms, 15 faces) on 16 vCPUs (AMD EPYC), summing to 15 min.", "r²SCAN single point, 15 runs: from 15 s (24 atoms, 78 k-points) to 36 min (216 atoms, 6 k-points, cell with vacuum) on 16 vCPUs, summing to 88 min.", "r²SCAN single point (216 atoms, 24 k-points, cell with vacuum): 2.6 h on 32 vCPUs (AMD EPYC).", "r²SCAN single point, 2 runs (24 atoms): 23 s (54 k-points) and 39 s (63 k-points) on 4 vCPUs (AMD EPYC).", "r²SCAN relaxation in a fixed cell, 4 runs (cell with vacuum): from 5.5 min (48 atoms, 10 k-points, 10 steps) to 47 min (144 atoms, 6 k-points, 9 steps) on 16 vCPUs, summing to 78 min.", "r²SCAN single point with band energies, 2 runs (cell with vacuum): 8.7 min (72 atoms, 18 k-points, bands at 26 k-points) and 20 min (144 atoms, 9 k-points, bands at 20 k-points) on 16 vCPUs.", "r²SCAN single point with band energies, 2 runs (24 atoms, 36 k-points, bands at 1 k-point): 14 to 15 s each on 4 vCPUs (AMD EPYC).", "HSE06 single point with band energies (24 atoms, 36 k-points, bands at 3 k-points): 5.5 min on 16 vCPUs (AMD EPYC).", "HSE06 single point (96 atoms, 4 k-points, cell with vacuum): 37 min on 32 vCPUs (AMD EPYC).", "HSE06 single point (48 atoms, 8 k-points, cell with vacuum): 15 min on 16 vCPUs (AMD EPYC).", "Together these used 163 vCPU-hours.", "These runs were for 4 cuts of its faces together."]}}